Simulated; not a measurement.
{"formula": "CoGe4", "space_group": "I4/mmm", "property": "electric field gradients and quadrupole couplings", "method": {"name": "r²SCAN", "program": "dft", "known_error": "In our tests on 74 crystals, 83 quadrupole couplings of various elements lay typically 10% from the measured ones, and within 25% four times in five, though small ones can be far off."}, "notes": ["The gradients are for atoms at rest. Vzz is the tensor's principal value of largest size. A coupling is the size of eQVzz/h, for the isotope's tabulated quadrupole moment Q (Stone, IAEA, INDC(NDS)-0833, 2021).", "The remaining notes are on the crystal's structure and ground state.", "r²SCAN puts the magnetic metals Cr, Fe and Co too low in energy beside many of their compounds, so one that has been made can seem unstable, most of all where that element is among its competing phases."], "caution": "Some of these results are doubtful; see the notes after them.", "structure": {"cell": {"a": 3.931, "c": 10.703}, "sites": [["Co", "2a", 0, 0, 0], ["Ge", "8g", 0, 0.5, 0.1319]], "relaxed_in": "r²SCAN", "starting_structure": "a guess, made by putting other elements into a structure that a learned potential had relaxed, and scaling its cell"}, "values": {"sites": {"Co": {"Vzz_1e21_V_per_m2": 1.58, "asymmetry": 0.02, "Vzz_axis": "along c", "isotope": "59Co", "quadrupole_coupling_size_MHz": 16.1, "highest_NQR_line_MHz": 3.45}, "Ge": {"Vzz_1e21_V_per_m2": 8.55, "asymmetry": 0.33, "isotope": "73Ge", "quadrupole_coupling_size_MHz": 40.5, "highest_NQR_line_MHz": 6.69}}}, "ground_state": {"method": "r²SCAN", "program": "dft", "energy_above_hull_meV_per_atom": 147, "magnetic_order": "none"}, "notes_on_the_results": {"notes": ["At Co, a coarser mesh of k-points changes the gradient by 17%.", "By Löwdin's projections, Co's d orbitals hold 8.03 electrons, and dxy + dx²−y² − (dxz + dyz)/2 − dz² is +0.05, with z along the axis of Vzz. These counts move charge from anions to cations, so they compare only between sites with like neighbours, and to about 0.03 electron. A positive imbalance makes Vzz more positive, but uneven p orbitals, which aren't counted, often outweigh it.", "At Ge, a coarser mesh of k-points may change the gradient by up to a quarter, or by 0.04 × 10²¹ V/m² where it is small.", "The remaining notes are on the crystal's structure and ground state.", "The crystal's relaxation moved far from the starting structure.", "The crystal's relaxation began in space group Ccce with 10 atoms in the primitive cell, and ended within 0.03 Å of the higher symmetry of space group I4/mmm.", "Another structure of this formula, one built by analogy in space group P3_121, lies 6 meV per atom below the crystal."]}, "run_times": {"this_property": ["r²SCAN single point with electric field gradients, 2 runs (10 atoms): 18 s (1,152 k-points) and 28 s (2,430 k-points) on 16 vCPUs (AMD EPYC).", "r²SCAN single point (10 atoms, 640 k-points): 36 s on 4 vCPUs (AMD EPYC).", "Together these used 15 vCPU-minutes."]}}